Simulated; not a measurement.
{"formula": "Co6Ge2B", "space_group": "Amm2", "property": "surface energy and work function", "of": {"face": "(0 1 1)", "termination": "Co, with Ge at 0.25 Å beneath it as cut"}, "method": {"name": "r²SCAN on a slab", "program": "dft", "known_error": "In our r²SCAN tests on four faces of Fe and Ni, work functions were 0.25 to 1.0 eV too low, and Fe's mean surface energy matched measurement; other magnets' are untested."}, "notes": ["The slab was started in the crystal's magnetic order, and no other was tried at the face.", "The surface stress is rough: in our test on one face of a metal, it went from 0.8 to 1.9 N/m with the mesh and the thickness.", "The moments are sizes, for each element's outermost atoms, however deep those lie. Each is within a sphere whose radius is about 0.4 of its atom's shortest bond, so a change in that bond at the face changes the value by that alone.", "The cut breaks 33.9 Co–Ge (2.39 to 2.54 Å) and 22.6 Co–Co (2.63 to 2.84 Å) bonds per nm², for the two new faces together.", "The slab is bare and stoichiometric. A learned potential (PET-OMat) chose its cut and starting positions, from which r²SCAN relaxed it. A reconstruction may have been missed, and no other thickness was tried.", "The remaining notes are on the crystal's structure and ground state.", "r²SCAN puts the magnetic metals Cr, Fe and Co too low in energy beside many of their compounds, so one that has been made can seem unstable, most of all where that element is among its competing phases.", "r²SCAN can give a metal moments that are too large, or that the real one lacks, and can choose the wrong order."], "values": {"surface_energy_J_per_m2": 1.51, "work_function_eV": 4.78, "tensile_surface_stress_averaged_over_directions_N_per_m": 2.8, "outer_atoms_move_out_from_slab_middle_A": {"Co": -0.18}, "moment_within_spheres_of_topmost_atoms_μB": {"Co": 1.96}, "their_moment_within_spheres_in_the_crystal_μB": {"Co": 1.27}}, "structure": {"cell": {"a": 2.784, "b": 11.089, "c": 6.23}, "sites": [["Co", "2a", 0, 0, 0], ["Co", "2b", 0.5, 0, 0.3575], ["Co", "4d", 0, 0.1171, 0.6361], ["Co", "4e", 0.5, 0.1836, 0.9554], ["Ge", "4d", 0, 0.1739, 0.2664], ["B", "2b", 0.5, 0, 0.7532]], "relaxed_in": "r²SCAN", "starting_structure": "a calculated one from the Open Quantum Materials Database", "slab": {"atoms": 36, "thickness_A": 10.9, "surface_cell": {"a": 2.78, "b": 12.72, "gamma": 90.0}}}, "ground_state": {"method": "r²SCAN", "program": "dft", "energy_above_hull_meV_per_atom": 84, "magnetic_order": "antiferromagnetic"}, "notes_on_the_results": {"notes": ["The remaining notes are on the crystal's structure and ground state.", "The crystal's relaxation began in space group P-62m with 9 atoms in the primitive cell, and didn't keep that symmetry."]}, "run_times": {"this_property": ["The learned potential PET-OMat, first guess at the structure, which DFT may not use (18 atoms): 10 s on 4 vCPUs (AMD EPYC).", "The learned potential PET-OMat, screening and relaxations of candidate slabs, 3 runs (at most 96 atoms): from 55 s (1 face) to 4.8 min (12 faces) on 16 vCPUs (AMD EPYC), summing to 7.2 min.", "r²SCAN relaxation in a fixed cell, 3 runs (spin-polarised, cell with vacuum, 6 steps): from 55 s (18 atoms, 78 k-points) to 8.9 min (72 atoms, 26 k-points) on 16 vCPUs, summing to 12 min.", "r²SCAN single point, 6 runs (spin-polarised): from 57 s (18 atoms, 180 k-points, cell with vacuum) to 7.1 min (18 atoms, 1,200 k-points) on 16 vCPUs, summing to 24 min.", "Together these used 12 vCPU-hours.", "These runs were for 3 cuts of its faces together."]}}